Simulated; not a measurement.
{"formula": "Ba2BiI", "space_group": "R-3m", "property": "refractive index and optical absorption", "method": {"name": "r²SCAN+rVV10 by independent particles, moved to HSE06's gap, without excitons, local fields, phonons or spin–orbit coupling", "program": "dft", "known_error": "In our tests on 54 crystals with direct gaps over 1.2 eV, it missed the refractive index measured below the gap by 3% on average, while Abbe numbers were about a quarter too high, and absorption near the edge was often only half the measured."}, "notes": ["If p, d or f levels of Bi and I form a band edge, spin–orbit coupling mixes them, which can brighten a weak or forbidden transition, though not one that parity forbids, and can shrink the spread between polarisations.", "The onsets share the error of HSE06's gap. In our tests on 56 compounds of Tl, Pb or Bi, HSE06 without spin–orbit coupling missed the measured gap by 0.5 eV on average, and was usually too wide.", "Coordinates of k are in the reciprocal axes of the conventional cell.", "The remaining notes are on the crystal's structure and ground state.", "The ground state's two gaps alone don't show whether spin–orbit coupling has inverted the bands.", "Without spin–orbit coupling, the gap in r²SCAN+rVV10 of a compound of Pb, Bi or Po can be far wider than the real one, as it is in PbTe and Bi₂Te₃.", "With spin–orbit coupling a gap in r²SCAN+rVV10 is usually too narrow, unless the bands are inverted, so it needn't be nearer the real one than the gap without."], "caution": "Some of these results are doubtful; see the notes after them.", "values": {"refractive_index_at_long_wavelengths": 2.6, "electronic_permittivity": 6.74, "refractive_index_at_589_nm": 3.01, "refractive_index_at_589_nm_by_polarisation": {"across c": 3.02, "along c": 2.98}, "birefringence_at_long_wavelengths": 0.037, "birefringence_at_589_nm": 0.042, "abbe_number": null, "onset_of_direct_absorption_at_1_per_μm_eV": 1.48, "onset_above_band_gap_eV": 0.12, "onset_of_direct_absorption_at_10_per_μm_eV": 2.01, "direct_absorption_at_589_nm_per_μm": 12, "efficiency_of_an_ideal_solar_cell_0.5_μm_thick_by_direct_absorption_percent": 28.8}, "structure": {"cell": {"a": 5.106, "c": 24.493}, "sites": [["Ba", "6c", 0, 0, 0.259], ["Bi", "3a", 0, 0, 0], ["I", "3b", 0, 0, 0.5]], "relaxed_in": "r²SCAN+rVV10", "starting_structure": "a calculated one, made by putting other elements into a structure from the Materials Project or the Crystallography Open Database and relaxing it with the learned potential PET-OMat"}, "ground_state": {"method": "r²SCAN+rVV10", "program": "dft", "energy_above_hull_meV_per_atom": 0, "magnetic_order": "none"}, "notes_on_the_results": {"notes": ["Every transition is moved up by 0.33 eV, which makes the least direct gap 1.47 eV, as in HSE06. The band gap in HSE06 is 1.36 eV, and without phonons nothing is absorbed between the two.", "The transition across r²SCAN+rVV10's least direct gap, at the zone-boundary point k = (0, 0.5, 1), is weak: its Kane energy 2|p|²/m is 0.57 eV, as a mean over polarisations (0.85 across c and 0.00 along c). The first transition at that point whose mean Kane energy is 1 eV or more lies 2.86 eV higher.", "Some polarisation reaches 1 per μm at 1.47 eV, and at 1.65 eV all of them do, a spread of 0.18 eV. By axis, it is first reached at 1.47 eV across c and 1.65 eV along c.", "Up to 8 eV, the mean ε₂, smoothed by 0.1 eV, has peaks of 4.9 at 2.4 eV, 7.0 at 3.6 eV and 7.0 at 4.3 eV.", "Light of 589 nm lies above the direct gap, so the index there is the real part of a complex one, which we haven't tested and which can change fast with the wavelength. The mean index doesn't rise from 656 nm to 486, where it is 3.00 and 2.68, so it has no Abbe number.", "Sunlight (AM1.5G) offers 34.2 mA/cm² above the band gap of 1.36 eV, of which a film 500 nm thick on a mirror, with no reflection at its front, absorbs 29.4 by direct transitions. With only the radiative loss of a perfect absorber with that gap, a film's efficiency would be 28.8%.", "Spin–orbit coupling, which is left out, narrows the least direct gap by 0.37 eV, and may move the onsets by as much. A solar cell's efficiency could be far from this one."]}, "run_times": {"this_property": ["HSE06 single point with band energies (4 atoms, 108 k-points, bands at 2 k-points): 24 s on 16 vCPUs (Intel Xeon).", "r²SCAN+rVV10 single point with independent-particle optics (4 atoms, 108 k-points, 67 bands, k·p interpolation between the k-points): 25 s on 4 vCPUs (Intel Xeon).", "r²SCAN+rVV10 single point with independent-particle optics (4 atoms, 108 k-points, 1 k-point for the optics, 19 empty bands): 16 s on 4 vCPUs (Intel Xeon).", "Together these used 9.1 vCPU-minutes."]}}